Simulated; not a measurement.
{"material": "amorphous Si₁₅Ge₁₂Te₃₈Se₃₅", "nominal_atomic_percent": {"Ge": 12.0, "Se": 35.0, "Si": 15.0, "Te": 38.0}, "how_its_cells_were_made": "A learned potential (a NEP) cooled 6 melts of about 100 atoms (starting temperature 1200 K) at 0.7 K/ps, under 0.3 GPa, and another, PET-MAD, annealed them. VASP, in r²SCAN+rVV10 without spin, then relaxed each glass's atoms and volume at 0 K. The melts were cooled under a load, which was chosen to bring six trial glasses near their measured densities. So fast a quench leaves more disorder than a real glass has, and the composition may really crystallise or unmix.", "cell": "Number 3 of 6. One cell's values scatter about the glass's.", "atoms_in_the_cell": {"Ge": 12, "Se": 35, "Si": 15, "Te": 38}, "structure": {"method": "A learned potential's quench, last relaxed in r²SCAN+rVV10 by our DFT code.", "cubic_cell_side_angstrom": 14.913, "positions_angstrom": {"Ge": [[0.19, 10.62, 0.8], [10.52, 1.33, 9.63], [14.52, 5.87, 6.35], [2.61, 8.84, 13.53], [3.28, 7.94, 6.02], [9.78, 4.93, 9.45], [9.8, 11.55, 7.57], [4.26, 5.76, 11.99], [8.55, 1.81, 11.93], [5.81, 8.17, 13.89], [2.52, 4.37, 4.8], [0.48, 1.89, 13.78]], "Se": [[0.87, 11.59, 6.17], [1.19, 14.62, 7.98], [11.6, 0.33, 1.67], [9.79, 13.98, 10.31], [10.68, 10.36, 5.67], [5.34, 11.72, 1.85], [10.68, 1.78, 5.1], [12.96, 13.46, 12.3], [5.57, 1.09, 4.94], [10.02, 11.81, 13.19], [14.16, 1.92, 3.43], [13.04, 9.55, 12.36], [0.33, 14.91, 0.32], [13.55, 3.06, 14.74], [9.93, 0.64, 13.7], [4.26, 13.11, 7.15], [7.56, 9.76, 14.23], [3.16, 9.31, 4.06], [8.12, 10.36, 8.82], [12.64, 13.77, 5.1], [1.52, 11.86, 2.36], [3.0, 2.91, 2.96], [13.97, 4.0, 7.74], [6.87, 10.78, 5.33], [7.82, 14.7, 2.25], [0.43, 5.36, 4.19], [6.76, 13.23, 13.74], [2.34, 2.63, 6.44], [2.15, 14.47, 4.25], [4.5, 0.29, 1.31], [4.0, 8.36, 0.52], [6.51, 3.46, 2.18], [12.35, 0.63, 8.24], [6.52, 2.2, 13.36], [9.03, 11.18, 2.34]], "Si": [[12.26, 0.73, 3.82], [6.11, 1.24, 2.69], [5.86, 0.14, 12.69], [3.28, 14.27, 8.87], [8.84, 10.15, 4.38], [2.18, 13.46, 6.27], [10.69, 13.88, 12.43], [13.63, 1.31, 1.29], [12.27, 11.5, 13.33], [11.16, 14.88, 6.43], [6.94, 9.36, 7.13], [3.32, 1.47, 4.72], [1.25, 10.53, 4.19], [6.18, 13.69, 1.01], [7.07, 10.28, 1.5]], "Te": [[12.07, 6.83, 6.08], [0.78, 6.96, 13.4], [6.59, 5.8, 13.44], [0.01, 8.12, 1.55], [7.92, 7.03, 6.71], [6.33, 8.09, 2.63], [10.38, 4.26, 2.98], [8.74, 3.29, 0.98], [5.27, 5.03, 9.61], [12.09, 6.07, 1.8], [14.5, 5.25, 9.88], [11.78, 7.25, 8.78], [11.84, 11.76, 9.16], [4.61, 5.83, 5.25], [3.28, 12.8, 10.93], [4.57, 9.22, 7.93], [1.34, 7.31, 7.69], [11.13, 7.82, 12.89], [1.66, 3.51, 10.44], [9.76, 4.38, 12.12], [8.71, 2.69, 8.36], [11.94, 2.84, 11.25], [8.8, 7.67, 3.8], [12.75, 11.62, 0.88], [14.06, 9.2, 3.96], [13.48, 9.67, 8.22], [4.54, 1.48, 9.29], [8.89, 13.82, 6.69], [10.38, 7.88, 0.59], [7.52, 6.59, 9.57], [6.62, 14.83, 10.24], [0.16, 1.34, 11.2], [2.81, 3.14, 14.03], [0.32, 10.36, 10.15], [1.78, 5.27, 0.44], [4.45, 8.68, 11.67], [3.36, 14.76, 12.84], [1.52, 11.17, 13.55]]}}, "density": {"method": "The volume that VASP's r²SCAN+rVV10 gave after the learned potential's quench.", "known_error": "It was about 4% under the measured density in 32 chalcogenide glasses and films.", "g_per_cm3": 4.46}, "thermal_conductivity": {"method": "Calculated by the harmonic theory of Allen and Feldman, in r²SCAN+rVV10 without spin, by our plane-wave PAW DFT code. That relaxed the cell's atoms again at its volume, to 0.003 eV/Å, and found its force constants by perturbation theory, at 300 eV and Γ. They were interpolated to 4×4×4 wavevectors, with the long-ranged forces of the Born charges. A mode's diffusivity sums its couplings to the others by the heat flux, and we gave that sum's delta function a Gaussian's standard deviation of 0.37 meV, which is four spacings of the lower half of the modes. The modes have Bose–Einstein statistics, and the structure is frozen at every temperature. Anharmonicity, the long free paths of sound waves, any electrons' heat and a film's interfaces are left out.", "known_error": "It usually reads low, and it failed its check on changes. For about 35 chalcogenide glasses and films at room temperature, it gave a median of about 0.75 of the measured value, and 0.6 to 1.15 for eight in ten. Most bulk selenides read about 0.7, as did Ge₂Sb₂Te₅, the best-measured film, while one laboratory's films and two Te-rich glasses mostly read high. It followed the changes among bulk Ge–Ga–Se glasses, but among like tellurides it did worse than assuming none. Other temperatures are unchecked, and many such glasses soften or crystallise below 600 K.", "at_300_k_w_per_m_k": 0.127, "along_x_y_and_z_at_300_k_w_per_m_k": [0.103, 0.136, 0.14], "by_temperature_w_per_m_k": {"100 K": 0.117, "150 K": 0.122, "200 K": 0.124, "250 K": 0.126, "300 K": 0.127, "400 K": 0.127, "500 K": 0.128, "600 K": 0.128}}, "dielectric_response": {"method": "Perturbation theory in r²SCAN+rVV10 by our DFT code, on one shifted k-point, with the ions' part from the harmonic modes at Γ. One soft mode can dominate that part in a cell.", "known_error": "These weren't checked against measurements, and defect levels in a quenched cell's gap can inflate them. In 99 chalcogenide cells the electronic constant was a median 6% above that of a method in VASP, and the static one 9%. In this cell, the program warned that the k-points may be too few for this response.", "electronic_dielectric_constant": 8.52, "static_dielectric_constant": 12.0, "mean_born_charges_e": {"Ge": 2.15, "Se": -1.39, "Si": 2.44, "Te": -0.36}}, "run_times": ["r²SCAN+rVV10 relaxation, perturbation theory with a field and Allen–Feldman sums in our DFT code (100 atoms): 1,115 s on 16 vCPUs (AMD EPYC)."]}